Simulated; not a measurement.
{"material": "ErPt₂ on GaN(0001)", "family": "contacts to nitride semiconductors", "design": {"semiconductor": "GaN", "face": "(0001)", "contact": "ErPt2"}, "name": "ErPt₂ on GaN(0001)", "semiconductor": "GaN", "semiconductor_face": "(0001)", "contact": "ErPt2", "contact_structure": "relaxed from COD 1524291", "contact_space_group": "Fd-3m", "spin": "none, so any magnetic order is left out", "terminating_element": null, "segregated_element": null, "method": "Periodic cells of alternating semiconductor and contact, each with two interfaces and its own orientation of the contact, which takes the strain. The learned potential PET-MAD chose each cell's endings and arrangement. Our DFT code then relaxed all but the semiconductor's middle in r²SCAN (PAW, 480 eV). A barrier joins r²SCAN's Fermi level to the bulk's HSE06 band edges through the electrostatic potential in that middle, with spin–orbit coupling in the valence edge. It is the named face's, and the interface energy is the mean of that face's and the opposite one's. The interface energy is against the bulk semiconductor and the strained contact, whose strain energy is the learned potential's, at the chemical potentials given, which are in the middle of any range that is left free, and against the pure element for any added atoms. That with no reservoir has each cell at the potentials that favour it least, of those that the two crystals allow. A relaxation has settled once its forces are under 0.12 eV/Å and the next step promises under 0.03 eV, or once they are under 0.35 eV/Å and two steps have gained under 0.03 eV.", "check_against_measurements": {"summary": "This method failed its comparison with measurements on such contacts. Against published electron barriers of 13 contacts on GaN and AlN, it was 1.16 eV off (root mean square), though studies of n-type and p-type layers differ by more than that among themselves. Within one study, the difference between two contacts was 1.00 eV off, which is worse than the 0.42 eV of predicting none. AlGaN₂, BN, most compounds and interface energies are unchecked. That comparison came before the search was made to favour stoichiometric faces, and a rerun of most of its cases was still worse than predicting none. The calculated gaps of GaN and AlN are 3.15 and 5.61 eV, against a measured 3.43 (Liu et al., MRS Proceedings) and 6.02 (Physical Review B 82, 075208, 2010). So these values are this method's, and aren't known to be a real contact's.", "properties": {}}, "known_limit": "Where our DFT code holds a lanthanide's 4f shell in the core, it uses pslibrary's PAW files with an added f projector. That projector was set by agreement with VASP, so a repeat in VASP isn't wholly independent.", "notes": ["with one cell, the barrier is that of the arrangement found, and another search could give a different one", "on this polar face the barrier is rough, as the potential's slope in the semiconductor's middle is followed in a straight line to the face", "the 4f electrons of Er are held in the core, as for a trivalent atom", "every interface is clean and at 0 K; the search lets the outer 3 to 4 Å of each crystal mix, which for a reactive metal can take up most or all of the contact, as that may be only 11 Å thick", "the search is short and can miss the lowest arrangement, and the barriers have no image lowering or band bending", "the k-mesh is shifted to leave out the zone's centre, so states at a band's very edge aren't sampled; a negative barrier means that the Fermi level lies in the band, and its size is rough", "VASP supplied the band edges' small steps from the k-mesh to the true extrema, and the spin–orbit shift", "the learned potential was given Y in place of Er", "in choosing the cells, any more or less N than a stoichiometric face has was priced at whichever end of the semiconductor's range of chemical potentials favours it least", "the search could add or remove outer atoms, so the element that meets the contact needn't be the one that usually ends this face"], "electron_barrier_eV": 1.38, "hole_barrier_eV": 1.77, "hse06_band_gap_eV": 3.15, "interface_energy_J_per_m2": 0.92, "interface_energy_with_no_reservoir_J_per_m2": 1.75, "values_are": "means over the cells", "cells_without_a_result": 0, "barrier_standard_error_eV": 0.27, "barrier_standard_error_is": "from the 0.27 eV by which such a contact's cells usually scatter", "chemical_potentials_against_the_elements_eV": {"Ga": -0.65, "N": -0.65, "Er": -1.82, "Pt": -0.91}, "cells": [{"contact_face": "(111)", "contact_strains_percent": [2.8, 2.8], "area_angstrom2": 26.4, "formula": "Er7Ga26N26Pt11", "electron_barrier_eV": 1.38, "hole_barrier_eV": 1.77, "interface_energy_J_per_m2": 0.92, "rough_electron_barrier_at_the_opposite_face_eV": -0.2, "k_mesh": [6, 6, 1], "largest_force_eV_per_angstrom": 0.095, "relaxation_settled": true, "thickest_mixed_layer_angstrom": 0.0, "contact_atoms": 18, "contact_atoms_over_3.6_angstrom_from_the_semiconductors": 12, "structure_from_the_learned_potential": {"lattice_angstrom": [[0.0, 5.523, 0.0], [-4.783, -2.761, 0.0], [0.176, -1.753, 36.149]], "species": ["Pt", "Pt", "Pt", "Er", "Er", "N", "N", "N", "Ga", "Ga", "Ga", "N", "N", "N", "Ga", "Ga", "Ga", "N", "N", "N", "Ga", "Ga", "Ga", "N", "N", "N", "Ga", "Ga", "Ga", "N", "N", "N", "Ga", "Ga", "Ga", "N", "N", "N", "Ga", "Ga", "Ga", "N", "N", "N", "Ga", "Ga", "Ga", "N", "N", "Ga", "N", "Ga", "Ga", "N", "N", "Ga", "Ga", "Er", "Pt", "Pt", "Pt", "Er", "Pt", "Er", "Pt", "Pt", "Pt", "Er", "Pt", "Er"], "cartesian_positions_angstrom": [[-2.529, 2.28, -14.524], [-2.238, -0.564, -14.56], [-4.694, -1.662, -14.502], [-4.777, 0.92, -12.836], [-1.589, 0.919, -12.244], [-1.526, 2.737, -10.793], [-3.196, 0.067, -10.793], [-0.049, 5.481, -10.789], [-1.621, 4.538, -10.026], [-3.223, 1.902, -10.028], [-4.706, -0.915, -10.028], [-1.602, 4.596, -8.111], [-3.186, 1.855, -8.112], [-4.767, -0.924, -8.112], [-3.183, 0.008, -7.445], [-0.003, 0.0, -7.445], [-1.586, 2.758, -7.445], [-3.187, 0.003, -5.518], [-0.001, -0.001, -5.518], [-1.591, 2.76, -5.518], [0.003, 1.841, -4.857], [-1.593, -0.92, -4.857], [-3.187, 1.843, -4.857], [0.0, 1.841, -2.917], [-1.594, -0.92, -2.917], [-3.188, 1.841, -2.917], [-3.188, 0.0, -2.277], [0.0, 0.0, -2.277], [-1.594, 2.761, -2.277], [-3.188, 0.0, -0.32], [0.0, 0.0, -0.32], [-1.594, 2.761, -0.32], [0.0, 1.841, 0.32], [-1.594, -0.92, 0.32], [-3.188, 1.841, 0.32], [0.0, 1.841, 2.277], [-1.594, -0.92, 2.277], [-3.188, 1.841, 2.277], [-3.188, 0.0, 2.917], [0.0, 0.0, 2.917], [-1.594, 2.761, 2.917], [-3.184, -0.004, 4.862], [-0.003, -0.001, 4.88], [-1.596, 2.763, 4.88], [0.009, 1.847, 5.499], [-1.602, -0.916, 5.516], [-3.189, 1.829, 5.5], [-3.189, 1.814, 7.45], [0.017, 1.852, 7.449], [-3.193, -0.001, 8.206], [-1.604, 4.607, 7.495], [-1.6, 2.743, 8.065], [-4.766, 2.769, 8.063], [-1.6, 2.654, 10.0], [-4.679, 2.838, 9.994], [0.076, 1.912, 10.619], [-3.194, 1.836, 10.724], [-1.575, 4.622, 11.085], [-3.868, 0.348, 12.689], [-1.496, 1.706, 13.097], [-3.855, 3.09, 13.115], [-1.424, 4.567, 14.534], [-4.504, -0.717, 15.108], [-3.01, 1.827, 15.62], [-0.648, 3.232, 17.332], [-3.005, -0.872, 17.335], [-0.59, 0.473, 17.162], [-2.986, 1.907, 18.869], [-1.337, 4.751, 19.456], [-4.574, -0.844, 19.964]]}, "structure_relaxed_in_r2scan": {"lattice_angstrom": [[0.0, 5.523, 0.0], [-4.783, -2.761, 0.0], [0.235, -1.641, 35.988]], "species": ["Pt", "Pt", "Pt", "Er", "Er", "N", "N", "N", "Ga", "Ga", "Ga", "N", "N", "N", "Ga", "Ga", "Ga", "N", "N", "N", "Ga", "Ga", "Ga", "N", "N", "N", "Ga", "Ga", "Ga", "N", "N", "N", "Ga", "Ga", "Ga", "N", "N", "N", "Ga", "Ga", "Ga", "N", "N", "N", "Ga", "Ga", "Ga", "N", "N", "Ga", "N", "Ga", "Ga", "N", "N", "Ga", "Ga", "Er", "Pt", "Pt", "Pt", "Er", "Pt", "Er", "Pt", "Pt", "Pt", "Er", "Pt", "Er"], "cartesian_positions_angstrom": [[-2.554, 2.247, -14.484], [-2.212, -0.62, -14.463], [-4.668, -1.665, -14.421], [-4.771, 0.93, -12.948], [-1.59, 0.928, -12.245], [-1.532, 2.733, -10.767], [-3.185, 0.072, -10.767], [-0.054, 5.493, -10.766], [-1.619, 4.544, -10.043], [-3.225, 1.901, -10.042], [-4.71, -0.909, -10.043], [-1.601, 4.597, -8.102], [-3.188, 1.856, -8.101], [-4.768, -0.921, -8.102], [-3.184, 0.008, -7.454], [-0.004, 0.002, -7.455], [-1.588, 2.76, -7.455], [-3.186, 0.004, -5.512], [-0.001, 0.001, -5.512], [-1.591, 2.761, -5.512], [0.002, 1.842, -4.862], [-1.594, -0.92, -4.862], [-3.188, 1.843, -4.862], [0.0, 1.841, -2.917], [-1.594, -0.92, -2.917], [-3.188, 1.841, -2.917], [-3.188, 0.0, -2.277], [0.0, 0.0, -2.277], [-1.594, 2.761, -2.277], [-3.188, 0.0, -0.32], [0.0, 0.0, -0.32], [-1.594, 2.761, -0.32], [0.0, 1.841, 0.32], [-1.594, -0.92, 0.32], [-3.188, 1.841, 0.32], [0.0, 1.841, 2.277], [-1.594, -0.92, 2.277], [-3.188, 1.841, 2.277], [-3.188, 0.0, 2.917], [0.0, 0.0, 2.917], [-1.594, 2.761, 2.917], [-3.2, -0.007, 4.858], [-0.016, -0.009, 4.867], [-1.612, 2.76, 4.868], [-0.013, 1.838, 5.498], [-1.616, -0.921, 5.521], [-3.204, 1.825, 5.51], [-3.216, 1.814, 7.457], [-0.032, 1.832, 7.432], [-3.235, -0.018, 8.176], [-1.628, 4.601, 7.482], [-1.629, 2.745, 8.086], [-4.795, 2.759, 8.09], [-1.559, 2.716, 10.014], [-4.657, 2.864, 10.012], [0.193, 1.978, 10.543], [-3.117, 1.959, 10.846], [-1.405, 4.607, 11.207], [-3.785, 0.347, 12.636], [-1.401, 1.643, 13.124], [-3.742, 3.077, 13.169], [-1.344, 4.529, 14.581], [-4.398, -0.687, 15.063], [-2.935, 1.769, 15.589], [-0.621, 3.237, 17.279], [-2.929, -0.778, 17.311], [-0.454, 0.474, 17.113], [-2.93, 1.959, 18.777], [-1.244, 4.782, 19.407], [-4.525, -0.795, 19.826]]}}], "notes_on_the_results": {"notes": ["the search could add or remove atoms at the chemical potentials given, as if from a reservoir, and the interface energy includes what that gained; had the two crystals been their only source, with pure elements left over, the same cells would give 1.75 J/m², or less if those elements reacted in turn"]}, "run_times": ["structure search with the learned potential PET-MAD (70 atoms): 485 s on 16 vCPUs (AMD EPYC).", "r²SCAN relaxation in our DFT code (70 atoms): 151 s on 16 vCPUs (AMD EPYC).", "r²SCAN single point in our DFT code (70 atoms): 309 s on 16 vCPUs (AMD EPYC)."]}